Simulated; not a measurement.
{"formula": "LaPd2Sb2", "space_group": "I4/mmm", "property": "optical response and colour of a metal", "method": {"name": "r²SCAN", "program": "dft", "known_error": "In our tests on 21 metals, its reflectance near 633 nm missed the measured one by 4 percentage points in the median, but by 19 to 28 in copper, TiN and AuAl₂, and in an earlier test by 38 in VN."}, "notes": ["The spectrum is that of independent particles, without local fields or spin–orbit coupling. The free electrons' damping isn't calculated, but taken as 0.1 eV. The transitions between bands are smeared by 0.1 eV, and their lifetimes, which would smooth peaks and dips, are left out.", "A reflectance is a flat surface's at normal incidence, and the colour is that of its mirror reflection in daylight. They and ε are means over polarisations. The film is free-standing and has that mean ε, and the sunlight is AM1.5G. The sphere is far smaller than the wavelength, and a value for a range is a mean over photon energy.", "r²SCAN misplaces the f levels of La, so the transitions from or to them are unreliable.", "The lowest plasmon is taken as the first energy at which ε₁ rises through zero with an ε₂ under 2, or under 5 if that zero is sharp. The strongest peak of energy loss can lie far higher. Over 8 eV ε₁ often grazes zero, so the plasmon can be many eV wide, and another zero could have counted. Its energy hasn't been tested against measurement."], "caution": "The crystal's structure or ground state is in some doubt; see the notes after the results.", "structure": {"cell": {"a": 4.557, "c": 11.125}, "sites": [["La", "2a", 0, 0, 0], ["Pd", "4d", 0, 0.5, 0.25], ["Sb", "4e", 0, 0, 0.3724]], "relaxed_in": "r²SCAN", "starting_structure": "a calculated one from the Alexandria database"}, "values": {"unscreened_plasma_energy_of_free_electrons_eV": 4.1, "least_unscreened_plasma_energy_over_polarisations_eV": 3.92, "polarisation_of_plasmon_and_onset": "along c", "lowest_plasmon_eV": 12.98, "interband_onset_eV": null, "reflectance_percent": {"450 nm": 49, "550 nm": 53, "633 nm": 53, "650 nm": 53}, "permittivity_at_633_nm": {"ε1": 1.7, "ε2": 17}, "interband_ε2": {"0.5 eV": 22, "0.75 eV": 42, "1 eV": 31, "1.25 eV": 21, "1.5 eV": 16, "2 eV": 16, "3 eV": 8.4, "5 eV": 8.1}, "colour_CIELAB": {"L*": 78, "a*": 0, "b*": 5, "C*": 5}, "sunlight_absorbed_by_an_opaque_piece_percent": 46, "daylight_through_a_10_nm_film_percent": 28, "width_of_hyperbolic_range_eV": 0.0, "absorption_of_a_small_sphere_in_water_um2_per_um3": {"400 to 700 nm": 20, "700 to 1350 nm": 6.4}, "mean_interband_ε2_from_800_to_2500_nm": 28}, "ground_state": {"method": "r²SCAN", "program": "dft", "energy_above_hull_meV_per_atom": 39, "magnetic_order": "none"}, "notes_on_the_results": {"notes": ["The free electrons' plasma energy is 4.10 eV (3.9 across c and 4.4 along c). The plasmon is given for light polarised along c, where the crystal conducts best. That polarisation's ε₁ first rises through zero at 0.50 eV, but with an ε₂ of 55 that is too damped to count as a plasmon. The lowest zero that is sharp, or has little loss, is the plasmon at 12.98 eV.", "Up to 8 eV, the mean ε₂ of the transitions between bands has a local peak of 42 at 0.8 eV. For light polarised along c, the ε₂ of the transitions between bands is already over 1 at 0.3 eV, the lowest energy that is looked at, so no onset is given. A clear window, in which it stays under 1 just above the plasmon, is looked for only where the plasmon lies under 5 eV.", "At 633 nm, by axis, ε is 7.8 + 18i across c and −11 + 14i along c. Depending on the polarisation, it reflects 47% across c and 66% along c, a contrast of 19 points.", "Between 0.5 and 5 eV, a small sphere of it in water absorbs with its most prominent peak at 3.08 eV, where its cross-section for each volume is 36 μm² per μm³ and ε is −1.0 + 6.4i for the polarisation that absorbs most. By 5 eV that cross-section has risen further, to 51. The sphere's plasmon needs ε₁ near −3.5 and a small ε₂.", "From 1.26 eV to 2.50 eV, ε₁ is negative for one polarisation and positive for another, and that is the widest of several such stretches. But to count as hyperbolic it has to be larger in size than ε₂ in both, and no such range is 0.05 eV wide. Within that stretch it comes nearest at 1.53 eV, where ε is 7.1 + 12i across c and −14 + 23i along c.", "The remaining notes are on the crystal's structure and ground state.", "The crystal lies 39 meV per atom above another structure of this formula, one from the Materials Project in space group P4/nmm."]}, "run_times": {"this_property": ["r²SCAN single point with independent-particle optics (5 atoms, 512 k-points, 94 bands, k·p interpolation between the k-points): 1.9 min on 4 vCPUs (Intel Xeon)."]}}